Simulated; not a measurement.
{"formula": "SrCa2AgN", "space_group": "P4/mmm", "property": "Bader charges", "method": {"name": "r²SCAN+rVV10, with Bader's analysis of the density", "program": "our DFT code", "known_error": "In our tests on over 100 crystals, our DFT code's and VASP's mean charges of an element differed by 0.01 e in the median, and by about 0.3 e at most, in perchlorates, where our DFT code's match a calculation with all the electrons."}, "notes": ["A Bader charge is not an oxidation state: in a salt it's usually smaller, and in an alloy it also counts how the atoms share the space.", "Our own script averages the atoms' charges, and gives any maximum of the density on a bond between two like atoms of a non-metal or metalloid to those atoms.", "Electrons between the atoms, as in an electride, count as an atom's unless the density has a maximum there."], "values": {"mean_charges_e": {"Sr": 1.29, "Ca": 1.32, "Ag": -1.86, "N": -2.06}, "mean_basin_volumes_Å3": {"Sr": 20.7, "Ca": 15.8, "Ag": 49.0, "N": 21.0}}, "structure": {"cell": {"a": 4.831, "c": 5.24}, "sites": [["Sr", "1a", 0, 0, 0], ["Ca", "2e", 0, 0.5, 0.5], ["Ag", "1c", 0.5, 0.5, 0], ["N", "1b", 0, 0, 0.5]], "relaxed_in": "r²SCAN+rVV10", "starting_structure": "a calculated one from the Alexandria database"}, "ground_state": {"method": "r²SCAN+rVV10", "program": "our DFT code", "energy_above_hull_meV_per_atom": 92, "magnetic_order": "none"}, "run_times": {"this_property": ["Our DFT code, r²SCAN+rVV10 single point with Bader charges (5 atoms, 700 k-points): 7 s on 4 vCPUs (AMD EPYC)."]}}